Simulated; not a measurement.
{"formula": "CuMn(PO4)2", "space_group": "P1", "property": "relaxed structure and formation energy", "method": {"name": "r²SCAN+U (U = 3 eV on Cu and 1.7 eV on Mn)", "program": "dft", "known_error": "On oxides, oxysalts and halides of mono- and divalent Cu in our tests, each left out of the fit of its elements' energies, it missed measured formation enthalpies by 0.02 eV per atom on average. Its competing phases and elements may have used any of our builds. Put on one zero, their energies agreed within 0.13 meV per atom in nine of ten, but about one magnetic run in fifty ended in another state."}, "notes": ["A learned potential took the relaxation's first steps, and DFT finished it. No distortion of lower symmetry was looked for, except any that an order of spins or orbitals brings, so the crystal may be unstable against one.", "The hull is built from a list of measured and predicted phases of these elements, in the same method. Most of those were relaxed by a learned potential and then loosely by DFT, which in a few left the potential's cell as it was.", "The energies of the metals with a U, and of O₂, F₂ and Cl₂, each have a shift that is fitted to measured formation enthalpies.", "A label such as Cu1 counts that element's sites, in the structure's order.", "The formation energy is relative to Cu's fitted energy, Mn's fitted energy, black P (measured enthalpies usually start from red P or else from white P, which lies higher) and O₂'s fitted energy.", "Its gap is called direct or indirect in the zone of the magnetic cell, which is twice as large as the crystal's primitive cell and folds its bands.", "In our tests on ten oxides and oxychlorides of divalent Cu, the gap in r²SCAN with a U missed measured ones by 0.4 eV on average, and was from 1.0 too narrow to 0.4 too wide.", "r²SCAN+U can choose the wrong magnetic order, or give one to a crystal that really has none.", "Where Cu is beyond divalent, the gap and the moments can be false: r²SCAN with a U gave both to LaCuO₃, whose films are paramagnetic metals (Wang et al., arXiv:2504.07369, 2025).", "With a U, an order of the d orbitals can distort a crystal far more than it really does."], "caution": "Some of these results are doubtful; see the notes after them.", "values": {"formation_energy_eV_per_atom": -1.979, "energy_above_hull_meV_per_atom": 70, "band_gap_eV": 0.72, "gap_is_direct": false, "least_direct_gap_eV": 0.77, "density_g_per_cm3": 3.74, "volume_Å3_per_atom": 11.41, "magnetic_order": "antiferromagnetic", "kind_of_order_is_decided_in_this_method": true, "net_moment_μB_per_formula_unit": 0.0, "dimensions_of_bonding": 3, "is_polar": true, "nearest_neighbours_Å": {"P–O": 1.48, "Mn–O": 1.81, "Cu–O": 1.91}, "neighbours": {"Cu1": "6 O at 1.96 to 2.27 Å", "Cu2": "6 O (5 at 1.91 to 2.07 and 1 at 2.45 Å) [CuO₆ octahedron, uneven bonds, angles 73 to 110°]", "Cu3": "6 O at 2.02 to 2.40 Å", "Mn1 and Mn3": "6 O at 1.85 to 2.02 Å [MnO₆ octahedron, angles 75 to 101°]", "Mn2": "6 O at 1.81 to 1.95 Å [MnO₆ octahedron, angles 79 to 99°]", "P1, P2, P3, P4, P5 and P6": "4 O at 1.48 to 1.59 Å", "O1, O4, O8, O12, O13, O16, O17, O20 and O21": "1 P at 1.52 to 1.54 Å and 1 Mn at 1.81 to 1.89 Å (P–O–Mn 145 to 161°)", "O2 and O7": "1 P at 1.50 to 1.51 Å and 2 Cu (1 at 1.95 to 1.96 and 1 at 2.26 to 2.45 Å)", "O3, O6, O11, O14, O18 and O19": "1 P at 1.57 to 1.59 Å, 1 Mn at 1.92 to 2.02 Å and 1 Cu at 2.02 to 2.12 Å", "O5, O9 and O23": "1 P at 1.48 to 1.49 Å and 1 Cu at 1.91 to 2.03 Å (P–O–Cu 138 to 151°)", "O10, O15 and O24": "1 P at 1.55 to 1.56 Å, 1 Mn at 1.86 to 1.87 Å (P–O–Mn 132 to 138°) and 1 Cu at 2.27 to 2.40 Å", "O22": "1 P at 1.52 Å and 2 Cu at 2.04 and 2.07 Å"}, "shortest_distances_of_other_pairs_Å": {"Cu–Mn": 2.87, "Cu–Cu": 2.88}, "lowest_mixture_of_other_formulas": [{"formula": "MnPO4", "space_group": "P2_1/c", "share_of_atoms": 0.5, "formation_energy_eV_per_atom": -2.34, "structure_is_by_analogy": true}, {"formula": "Cu2P2O7", "space_group": "C2/c", "share_of_atoms": 0.458, "formation_energy_eV_per_atom": -1.918, "structure_is_from": "the Materials Project"}, {"formula": "O2", "share_of_atoms": 0.042}], "energy_above_that_mixture_meV_per_atom": 70}, "structure": {"cell": {"a": 8.148, "b": 8.249, "c": 8.369, "alpha": 118.14, "beta": 91.77, "gamma": 118.62}, "sites": [["Cu", "1a", 0, 0, 0], ["Cu", "1a", 0.1312, 0.7069, 0.8477], ["Cu", "1a", 0.4979, 0.9973, 0.4962], ["Mn", "1a", 0.3546, 0.2862, 0.647], ["Mn", "1a", 0.6398, 0.7148, 0.3585], ["Mn", "1a", 0.853, 0.2817, 0.1427], ["P", "1a", 0.0421, 0.7865, 0.5313], ["P", "1a", 0.2416, 0.4838, 0.0335], ["P", "1a", 0.4629, 0.2258, 0.2606], ["P", "1a", 0.5367, 0.7972, 0.7551], ["P", "1a", 0.7482, 0.5165, 0.9701], ["P", "1a", 0.9375, 0.2097, 0.462], ["O", "1a", 0.0106, 0.5716, 0.3661], ["O", "1a", 0.033, 0.8031, 0.7181], ["O", "1a", 0.0602, 0.2924, 0.0347], ["O", "1a", 0.1108, 0.1967, 0.5122], ["O", "1a", 0.2059, 0.6322, 0.0079], ["O", "1a", 0.256, 0.9769, 0.5646], ["O", "1a", 0.2711, 0.0946, 0.1027], ["O", "1a", 0.2984, 0.35, 0.8732], ["O", "1a", 0.3828, 0.8407, 0.8055], ["O", "1a", 0.3886, 0.6288, 0.2404], ["O", "1a", 0.4325, 0.1694, 0.4169], ["O", "1a", 0.4863, 0.5679, 0.6938], ["O", "1a", 0.5587, 0.475, 0.3692], ["O", "1a", 0.5792, 0.8417, 0.5925], ["O", "1a", 0.5906, 0.3441, 0.7656], ["O", "1a", 0.6141, 0.1749, 0.189], ["O", "1a", 0.6587, 0.6055, 0.1177], ["O", "1a", 0.725, 0.9988, 0.4052], ["O", "1a", 0.7369, 0.9641, 0.928], ["O", "1a", 0.8024, 0.3751, 0.9963], ["O", "1a", 0.8982, 0.8343, 0.4769], ["O", "1a", 0.9195, 0.7131, 0.977], ["O", "1a", 0.9345, 0.3977, 0.6119], ["O", "1a", 0.9487, 0.1951, 0.271]], "relaxed_in": "r²SCAN+U (U = 3 eV on Cu and 1.7 eV on Mn)", "before_relaxation": {"source": "a calculated one from the Alexandria database", "space_group": "R3", "cell": {"a": 8.516, "c": 20.733}, "sites": [["Cu", "3a", 0, 0, 0], ["Cu", "3a", 0, 0, 0.1416], ["Cu", "3a", 0, 0, 0.499], ["Mn", "3a", 0, 0, 0.3567], ["Mn", "3a", 0, 0, 0.6401], ["Mn", "3a", 0, 0, 0.8567], ["P", "9b", 0.0002, 0.7102, 0.7476], ["P", "9b", 0.0429, 0.3752, 0.915], ["O", "9b", 0.0038, 0.2042, 0.1853], ["O", "9b", 0.0211, 0.181, 0.922], ["O", "9b", 0.0264, 0.8419, 0.4206], ["O", "9b", 0.1396, 0.6684, 0.477], ["O", "9b", 0.1425, 0.4704, 0.9771], ["O", "9b", 0.1441, 0.6708, 0.3526], ["O", "9b", 0.1698, 0.4868, 0.2444], ["O", "9b", 0.1698, 0.6889, 0.7403]]}}, "notes_on_the_results": {"notes": ["The crystal's relaxation began in space group R3 with 36 atoms in the primitive cell, and didn't keep that symmetry.", "Through its 6 O, Cu1 shares faces with 1 Cu and 1 Mn, and corners with 6 P. Through its 6 O, Cu2 shares a face with 1 Cu, and corners with 6 P. Through its 6 O, Cu3 shares faces with 2 Mn, and corners with 6 P. Through its 6 O, each Mn shares a face with 1 Cu, and corners with 6 P. Through its 4 O, each P shares corners with 3 Cu and 3 Mn.", "Another structure of this formula, one from the Materials Project in space group P2_1/m, lies 18 meV per atom below the crystal. That structure has a formation energy of −1.997 eV per atom and 10.8 Å³ per atom, and is listed with 24 atoms in its primitive cell. On its own mesh of k-points, that structure's gap is 0.9 eV in r²SCAN+U (a full calculation may find another magnetic order, and a gap that differs by about 1 eV).", "Occupations of the d shells' natural orbitals, out of 1 for each spin, with U = 3 eV on Cu and 1.7 eV on Mn: Cu1, majority 1.00 × 2, 0.99 × 3 and minority 1.00 × 3, 0.99, 0.23; Cu2, majority 1.00, 0.99 × 4 and minority 1.00 × 2, 0.99 × 2, 0.23; Cu3, majority 1.00 × 3, 0.99 × 2 and minority 1.00 × 3, 0.99, 0.26; Mn1, majority 0.99 × 3, 0.45, 0.44 and minority 0.30, 0.28, 0.16, 0.15, 0.12. Other sites are left out.", "The electrons with a U may settle in several states, and this is the lowest that a search found in this cell. The orbitals with a U have less symmetry than the starting structure, and the atoms were free to follow."]}, "run_times": {"relaxation_and_ground_state": ["The learned potential PET-OMat, first guess at the structure, which DFT may not use (36 atoms): 21 s on 4 vCPUs (AMD EPYC).", "r²SCAN+U single point, 3 runs (36 atoms, 3×3×3 k-mesh, spin-polarised): 37 s to 12 min each on 16 vCPUs, summing to 19 min.", "r²SCAN+U search for the lowest filling of the orbitals, 2 runs (36 atoms, spin-polarised, light settings): 3.9 min (8 k-points) and 46 min (9 k-points) on 4 vCPUs (Intel Xeon).", "r²SCAN+U search for the lowest filling of the orbitals (72 atoms, 4 k-points, spin-polarised, light settings): 86 s on 16 vCPUs (Intel Xeon).", "r²SCAN+U single point, 82 runs: from 21 s (36 atoms, 3×3×3 k-mesh, spin-polarised) to 4.2 min (36 atoms, 5×5×5 k-mesh, spin-polarised) on 16 vCPUs, summing to 2.1 h.", "r²SCAN+U relaxation, 2 runs (36 atoms, spin-polarised): 2.6 min (48 k-points, 16 steps) and 13 min (98 k-points, 13 steps) on 16 vCPUs.", "r²SCAN+U single point with band energies, 2 runs (72 atoms, 60 k-points, spin-polarised): 3.7 min (bands at 37 k-points) and 7.0 min (bands at 134 k-points) on 16 vCPUs (AMD EPYC).", "Together these used 48 vCPU-hours."]}}